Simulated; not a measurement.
{"formula": "ThRhH6", "space_group": "R-3m", "property": "orbital make-up of the electronic states", "method": {"name": "r²SCAN, with Löwdin's projections of the states", "program": "our DFT code", "known_error": "In our tests on 61 crystals, our DFT code and VASP agreed within 0.05 eV on a centre and 1 point on a share nine times in ten, but another choice of orbitals often changes a share by 10 to 60% of itself, and typically moves a centre by 0.1 eV, or by 0.3 for an early metal's d and 0.7 for a metal's p."}, "notes": ["Our DFT code projects the states on free atoms' orbitals, made orthogonal by Löwdin's method, and our own script averages over energy, so counts and shares are approximate.", "A shell's centre is the mean energy of the middle 80% of its filled states, over all its element's atoms, and its marks are the means around their 10% and 90% points. Its count includes its share of the bonds, so a formally empty shell has one too.", "Energies are from the Fermi level, and states are counted down to −12 eV, or −17 for Th 6d. A shell may have gaps between its marks, so its centre is a mean and needn't be a level. Weight in a distant band can pull a mark far out, and the centre too.", "Densities of states are of both spins, and are converged to about 5%, except beside narrow peaks and in dips. Those at the Fermi level are averaged over about 0.1 eV, so beside a steep edge they take in its tail.", "The rest of the states lies in shells that aren't named, such as most elements' outer s, or in no orbital, as between the atoms. Most metals' empty p shells aren't projected on, so their neighbours' counts and shares take in part of that weight.", "The d shell of Th is wide enough to take in part of the neighbours' states, so its weight in the filled states and at the Fermi level can be too high.", "The f shell of Th is empty in the free atom, so its count is mixed in from other states, and its weight in the filled states and at the Fermi level depends much on the projection.", "These states are calculated without spin–orbit coupling, which would split Th 5f and Th 6d."], "values": {"filled_shells": {"Th 6d": {"electrons_per_atom": 2.3, "centre_eV": -5.41, "lower_mark_eV": -8.2, "upper_mark_eV": -1.5}, "Th 5f": {"electrons_per_atom": 0.6, "centre_eV": -3.36, "lower_mark_eV": -6.6, "upper_mark_eV": -0.2}, "Rh 4d": {"electrons_per_atom": 8.2, "centre_eV": -4.64, "lower_mark_eV": -7.7, "upper_mark_eV": -3.1}, "H 1s": {"electrons_per_atom": 1.1, "centre_eV": -6.02, "lower_mark_eV": -8.5, "upper_mark_eV": -3.6}}, "states_at_the_fermi_level_per_eV_per_atom": 0.25, "mean_states_per_eV_per_atom_in_ranges_from_the_fermi_level": {"−1.5 to 0 eV": 0.083, "−0.3 to 0 eV": 0.21, "0 to 0.3 eV": 0.26, "0 to 1.5 eV": 0.83}, "shares_at_the_fermi_level_percent": {"Rh 4d": 32, "Th 6d": 25, "Th 5f": 25, "H 1s": 14, "the rest": 3}, "states_at_the_fermi_level_per_eV_per_atom_of_its_element": {"Th 6d": 0.5, "Th 5f": 0.5, "Rh 4d": 0.63, "H 1s": 0.045}}, "structure": {"cell": {"a": 4.497, "c": 11.879}, "sites": [["Th", "3a", 0, 0, 0], ["Rh", "3b", 0, 0, 0.5], ["H", "18h", 0.1549, 0.8451, 0.2447]], "relaxed_in": "r²SCAN", "starting_structure": "a calculated one from the Alexandria database"}, "ground_state": {"method": "r²SCAN", "program": "our DFT code", "energy_above_hull_meV_per_atom": 0, "magnetic_order": "none"}, "notes_on_the_results": {"notes": ["Within 1.5 eV of the Fermi level the density of states, per eV and atom and averaged over about 0.1 eV, is highest (2.03) at +1.30 eV. Unaveraged, it is under 0.002, as in a gap or a very light band, from about −3.03 to −0.78 eV."]}, "run_times": {"this_property": ["Our DFT code, r²SCAN single point with density of states (8 atoms, 10×10×10 k-mesh, 18×18×18 k-mesh for the density of states): 17 s on 16 vCPUs (Intel Xeon)."]}}